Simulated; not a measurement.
{"formula": "Ba4As2S", "space_group": "I-42d", "property": "refractive index and optical absorption", "method": {"name": "r²SCAN+rVV10 by independent particles, moved to HSE06's gap, without excitons, local fields, phonons or spin–orbit coupling", "program": "dft", "known_error": "In our tests on 54 crystals with direct gaps over 1.2 eV, it missed the refractive index measured below the gap by 3% on average, while Abbe numbers were about a quarter too high, and absorption near the edge was often only half the measured."}, "notes": ["The onsets share the error of HSE06's gap. In our tests on 150 semiconductors to which it gave 1 to 4 eV, HSE06 missed the measured gap by 0.3 eV on average, and was up to about 1 eV too narrow in ionic ones.", "The remaining notes are on the crystal's structure and ground state.", "The gap in r²SCAN+rVV10 is typically 20 to 30% too narrow, by our tests."], "caution": "Some of these results are doubtful; see the notes after them.", "values": {"refractive_index_at_long_wavelengths": 2.73, "electronic_permittivity": 7.43, "refractive_index_at_589_nm": 3.37, "refractive_index_at_589_nm_by_polarisation": {"across c": 3.25, "along c": 3.59}, "birefringence_at_long_wavelengths": 0.08, "birefringence_at_589_nm": 0.336, "abbe_number": null, "onset_of_direct_absorption_at_1_per_μm_eV": 1.83, "onset_above_band_gap_eV": 0.05, "onset_of_direct_absorption_at_10_per_μm_eV": 2.34, "direct_absorption_at_589_nm_per_μm": 4.1, "efficiency_of_an_ideal_solar_cell_0.5_μm_thick_by_direct_absorption_percent": 25.2}, "structure": {"cell": {"a": 9.819, "c": 9.806}, "sites": [["Ba", "16e", 0.0692, 0.1837, 0.3083], ["As", "8d", 0.3729, 0.25, 0.125], ["S", "4a", 0, 0, 0]], "relaxed_in": "r²SCAN+rVV10", "starting_structure": "a guess, made by putting other elements into another crystal's structure, and relaxing or resizing it with learned potentials"}, "ground_state": {"method": "r²SCAN+rVV10", "program": "dft", "energy_above_hull_meV_per_atom": 0, "magnetic_order": "none"}, "notes_on_the_results": {"notes": ["Every transition is moved up by 0.35 eV, which makes the least direct gap 1.79 eV, as in HSE06. That is also its band gap, to within 0.02 eV.", "The transition across r²SCAN+rVV10's least direct gap, at Γ, is weak: its Kane energy 2|p|²/m is 0.69 eV, as a mean over polarisations (1.0 across c and 0.00 along c). Several states lie at each end, and the Kane energy is summed over those at one end. The first transition at that point whose mean Kane energy is 1 eV or more lies 0.23 eV higher.", "Some polarisation reaches 1 per μm at 1.82 eV, and at 2.03 eV all of them do, a spread of 0.22 eV. By axis, it is first reached at 1.82 eV across c and 2.03 eV along c.", "Up to 9 eV, the mean ε₂, smoothed, has peaks of 9.0 at 2.7 eV and 11 at 4.8 eV.", "Light of 589 nm lies above the direct gap, so the index there is the real part of a complex one, which we haven't tested and which can change fast with the wavelength. The mean index rises by 0.5154 from 656 to 486 nm, for an Abbe number of 4.6, which doesn't count, since the crystal absorbs at or near those wavelengths.", "Sunlight (AM1.5G) offers 20.1 mA/cm² above the band gap of 1.78 eV, of which a film 500 nm thick on a mirror, with no reflection at its front, absorbs 18.5. With only the radiative loss of a perfect absorber with that gap, a film's efficiency would be 25.2%.", "Spin–orbit coupling, which is left out, narrows the band gap by 0.06 eV, and may move the onsets by as much."]}, "run_times": {"this_property": ["HSE06 single point with band energies (14 atoms, 32 k-points, bands at 1 k-point): 58 s on 16 vCPUs (AMD EPYC).", "r²SCAN+rVV10 single point with independent-particle optics, 2 runs (14 atoms, 32 k-points): 47 s (1 k-point for the optics, 64 empty bands) and 19 min (122 empty bands) on 4 vCPUs (AMD EPYC).", "Together these used 95 vCPU-minutes."]}}